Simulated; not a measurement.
{"formula": "Ca2Bi10O17", "space_group": "Cm", "property": "band gap", "method": {"name": "HSE06, without phonons or spin–orbit coupling, but for the values that name the coupling", "program": "dft", "known_error": "In our tests on 150 semiconductors to which it gave 1 to 4 eV, HSE06 missed the measured gap by 0.3 eV on average, and was up to about 1 eV too narrow in ionic ones."}, "notes": ["HSE06's band edges were sought on its k-mesh, at points where the ground state's bands lie at or near their edges, and where its own levels pointed to a narrower gap. So a place that symmetry doesn't fix is usually taken from those bands, and is only rough.", "The change that spin–orbit coupling makes to the gap is from HSE06 made self-consistent with it.", "HSE06's band edges weren't searched for again with the coupling, so its gap with that may really be narrower.", "In our tests on 16 gaps under 4 eV, HSE06 with the coupling was 0.2 eV narrower than measured on average, and it can be 1 eV narrower in an ionic crystal.", "Coordinates of k are in the reciprocal axes of the conventional cell."], "caution": "The crystal's structure or ground state is in some doubt; see the notes after the results.", "values": {"band_gap_eV": 2.91, "gap_type": "indirect, but nearly direct", "valence_top_at": "near k = (0, 0.33, 0)", "conduction_bottom_at": "Γ", "least_direct_gap_eV": 2.94, "least_direct_gap_at": "Γ", "band_gap_with_spin_orbit_eV": 2.77, "least_direct_gap_with_spin_orbit_eV": 2.8}, "structure": {"cell": {"a": 13.842, "b": 7.712, "c": 9.549, "beta": 90.42}, "sites": [["Ca", "2a", 0.0041, 0, -0.0034], ["Ca", "2a", 0.5, 0, 0], ["Bi", "2a", 0.1682, 0, 0.6931], ["Bi", "2a", 0.3143, 0, 0.3411], ["Bi", "2a", 0.6632, 0, 0.7004], ["Bi", "2a", 0.8454, 0, 0.335], ["Bi", "4b", 0.0705, 0.2684, 0.3303], ["Bi", "4b", 0.2611, 0.2458, 0.0017], ["Bi", "4b", 0.4098, 0.2339, 0.6884], ["O", "2a", 0.0165, 0, 0.7522], ["O", "2a", 0.0976, 0, 0.3652], ["O", "2a", 0.1895, 0, 0.9141], ["O", "2a", 0.3376, 0, 0.6064], ["O", "2a", 0.3334, 0, 0.1197], ["O", "2a", 0.5052, 0, 0.7373], ["O", "2a", 0.6654, 0, 0.9162], ["O", "2a", 0.6946, 0, 0.32], ["O", "2a", 0.8587, 0, 0.1226], ["O", "4b", 0.0655, 0.2503, 0.1202], ["O", "4b", 0.2453, 0.2635, 0.7422], ["O", "4b", 0.404, 0.2351, 0.908], ["O", "4b", 0.4085, 0.215, 0.3521]], "relaxed_in": "r²SCAN+rVV10", "starting_structure": "a calculated one from the Alexandria database"}, "ground_state": {"method": "r²SCAN+rVV10", "program": "dft", "energy_above_hull_meV_per_atom": 106, "band_gap_eV": 2.23, "band_gap_with_spin_orbit_eV": 2.1, "magnetic_order": "none"}, "notes_on_the_results": {"notes": ["At their nearest, the two edges' k-points lie 0.27 Å⁻¹ apart.", "The remaining notes are on the crystal's structure and ground state.", "The crystal's relaxation moved far from the starting structure.", "Another structure of this formula, one from the Materials Project in space group Cm too but with its atoms arranged differently, lies 14 meV per atom below the crystal.", "The ground state's band edges weren't searched for again with spin–orbit coupling, so its gap with that may be too wide."]}, "run_times": {"this_property": ["HSE06 single point with band energies, 2 runs (29 atoms): 39 s (9 k-points, bands at 2 k-points) and 69 s (18 k-points, bands at 6 k-points) on 16 vCPUs (AMD EPYC).", "HSE06+SOC single point with band energies (29 atoms, 9 k-points, bands at 2 k-points): 3.1 min on 32 vCPUs (AMD EPYC).", "Together these used 2.1 vCPU-hours."]}}